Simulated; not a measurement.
{"material": "amorphous SiO₂/largely crystalline HfO₂ with an oxide layer of 50% La and 50% Pm", "family": "dipole layers between amorphous silica and largely crystalline hafnia", "design": {"dopant": "La", "codopant": "Pm", "share": 50}, "added_cations_1e14_per_cm2": {"La": 3.63, "Pm": 3.63}, "method": "Learned potentials made this structure. NEP89 quenched the two films, and PET-MAD relaxed them, and then, with every mass set to 25 u, melted the middle of the stack at 5000 K, held it at 3200 K for 4.5 ps, cooled it to 1400 K in 9 ps and then to 100 K, and relaxed it. r²SCAN in our DFT code at 500 eV (PAW, Γ point, dipole correction) then relaxed it for up to 12 steps, towards 0.12 eV/Å. Atoms tagged 0 stayed where the potentials put them, and those tagged 2 moved as one body. The undoped stacks' and crystalline oxides' values were calculated beforehand in our DFT code, with the same PAW files. A threshold shift is the vacuum step of a blank, which is the same stack with a layer of HfO₂, less this stack's. The learned potential is poor for open 4f shells, so it melted La in place of Pm, and only the DFT relaxation tells the two apart. There Pm is trivalent, with its 4f electrons held in the core, so their levels are left out of the gap.", "check_against_measurements": "This method missed its check: for six elements, differences between mean shifts were 0.32 V off, where 0.25 was allowed and predicting no change gives 0.44. That supports a large change's direction, and not its size. The other quantities are unchecked. No measured shift was compared for Pm.", "limits": "There is no silicon channel, gate metal or fixed charge, and the layer was put at the interface by hand. The potentials have no explicit long-range electrostatics. PET-MAD's energies favour large dipoles more than r²SCAN's do, so it probably exaggerates differences between layers. The slab's free faces can set its gap. The melt's height is fixed by an assumed volume for each oxide, which the added thickness mostly repeats.", "note": "This is one small glass. Its step scatters from glass to glass by 0.6 to 1.2 V, depending on the layer, so only the mean of many is a prediction. A state's shares are as our DFT code divides it among the atoms, and another division would give other shares.", "caution": "Some of these results are doubtful; see the notes after them.", "zero_of_the_shifts": "The blank only adds HfO₂ to HfO₂, which should shift nothing, yet its vacuum step lies 0.26 ± 0.05 V from that of the stack with no layer, for an unknown cause. So the zero of these shifts is unsure by about that much, and those from the blank were mostly more negative than the measured ones.", "threshold_shift_of_all_cells_V": {"mean": -0.675, "standard_error": 0.064, "cells": 128, "mean_from_the_stack_with_no_layer": -0.411}, "r2SCAN": {"vacuum_step_hafnia_less_silica_eV": -1.937, "slab_gap_eV": 4.074, "highest_filled_state_shares": {"Si": 0.03, "O": 0.96, "Hf": 0.0, "La": 0.01, "Pm": 0.0}, "lowest_empty_state_shares": {"Si": 0.0, "O": 0.39, "Hf": 0.61, "La": 0.01, "Pm": 0.0}, "threshold_shift_V": -0.146, "largest_force_left_eV_per_angstrom": 0.106, "dopants": {"La": {"effective_coordination_number": 4.93, "oxygen_bond_angstrom": 2.412, "share_of_its_oxygens_on_Si": 0.86, "share_of_its_oxygens_on_Hf": 0.24}, "Pm": {"effective_coordination_number": 6.11, "oxygen_bond_angstrom": 2.408, "share_of_its_oxygens_on_Si": 0.71, "share_of_its_oxygens_on_Hf": 0.42}}, "Si_O_Si_bridges": 37, "oxygens_on_one_Si": 22, "O_O_bonds": 0}, "structure_from_the_learned_potentials": {"cell_angstrom": [10.5, 10.5, 29.0], "elements": "Si Si Si O O Si O Si O O O O O Si O Si O Si O O O Si O O Si O O O O O Si Si Si O Si Si O Si O O O O Si O Si O O O O O Si Si O O O Si Si O O O Si O O Si O O O O O O O O Hf O O O Hf O O O O O O O O O O O Hf Hf O O O O Hf O Hf Hf Hf Hf Hf O O O O Hf O Hf O Hf Hf O O O O Hf O O Hf O Hf Hf Hf O O Hf Hf O Hf Hf O O O O Hf O O O O O O O O O O La O O O Pm Pm Pm O La O O Pm La O O O O La O", "tags": "10000010011110101010001000001111110011000001101000111111111011110110100012221221221222211111122111212121121212221121112221122111221221211122122111111111111111111111", "positions_angstrom": [[1.342, 4.619, 13.519], [4.351, 6.326, 8.648], [2.448, 8.462, 7.799], [2.838, 4.144, 5.959], [7.627, 9.33, 5.101], [5.653, 1.527, 7.548], [5.422, 0.438, 8.709], [7.677, 0.293, 5.795], [6.146, 0.677, 6.229], [10.183, 9.558, 12.616], [8.084, 7.816, 12.41], [6.054, 7.558, 16.034], [3.523, 1.377, 12.745], [7.079, 5.138, 5.901], [7.704, 1.244, 13.599], [1.261, 4.443, 6.209], [3.91, 6.03, 10.234], [0.442, 7.311, 6.15], [4.109, 9.255, 10.658], [1.574, 8.473, 6.415], [0.241, 3.421, 5.407], [9.214, 2.897, 5.724], [4.043, 9.198, 15.386], [8.537, 1.519, 5.065], [8.112, 7.9, 5.731], [5.745, 7.101, 8.489], [7.882, 7.853, 7.352], [10.353, 6.924, 7.6], [10.122, 3.632, 10.086], [2.187, 4.043, 9.99], [0.041, 7.463, 9.185], [9.846, 2.091, 10.612], [8.963, 8.985, 11.706], [0.396, 6.031, 9.933], [7.291, 6.694, 8.341], [4.309, 4.074, 6.637], [5.927, 1.455, 11.524], [7.442, 1.182, 12.005], [3.362, 9.729, 8.147], [4.557, 2.524, 6.95], [8.149, 4.062, 5.34], [8.451, 0.153, 7.213], [8.473, 1.536, 8.082], [9.715, 8.354, 10.305], [4.165, 10.307, 9.466], [7.405, 5.312, 7.493], [1.398, 8.386, 9.072], [3.285, 7.091, 7.713], [7.002, 2.208, 8.151], [9.685, 7.836, 5.297], [6.923, 8.882, 16.48], [2.541, 9.19, 14.751], [8.065, 6.441, 9.691], [7.094, 4.544, 12.514], [5.58, 5.852, 14.231], [3.268, 4.707, 10.983], [4.363, 1.923, 11.487], [9.307, 1.18, 9.398], [2.905, 8.527, 13.295], [4.376, 4.826, 8.072], [6.288, 4.4, 13.862], [4.433, 4.591, 16.454], [5.355, 3.076, 14.037], [0.789, 4.524, 9.397], [0.984, 4.418, 7.828], [3.553, 1.185, 10.208], [2.456, 5.024, 12.36], [9.368, 2.627, 7.322], [8.519, 2.327, 11.527], [7.318, 6.586, 5.167], [1.026, 5.926, 5.571], [5.529, 4.662, 5.712], [1.633, 9.994, 19.803], [3.891, 6.418, 22.113], [6.379, 1.172, 23.872], [3.892, 9.918, 22.114], [6.545, 3.045, 19.865], [6.421, 6.418, 21.915], [1.174, 6.414, 21.936], [5.205, 4.674, 20.255], [6.378, 4.669, 23.869], [3.579, 1.164, 23.933], [2.668, 1.311, 20.091], [8.818, 8.166, 23.935], [1.133, 4.665, 23.892], [6.378, 8.174, 23.865], [9.148, 2.911, 22.12], [0.286, 9.968, 18.24], [6.56, 9.673, 19.785], [6.118, 5.565, 16.375], [5.32, 8.133, 20.253], [2.493, 4.712, 20.014], [7.788, 7.925, 19.715], [6.42, 9.925, 21.911], [2.43, 6.415, 23.516], [0.085, 1.257, 20.177], [1.339, 6.44, 19.741], [9.135, 4.562, 18.781], [10.266, 1.163, 22.415], [9.581, 1.248, 18.192], [7.671, 9.916, 23.5], [7.225, 4.229, 15.273], [1.175, 9.916, 21.934], [2.12, 4.857, 14.954], [5.149, 6.296, 18.247], [2.43, 2.914, 23.515], [8.336, 10.337, 19.048], [10.263, 4.663, 22.418], [8.091, 2.659, 18.645], [7.671, 6.416, 23.502], [2.43, 9.915, 23.516], [9.148, 9.914, 22.119], [2.459, 8.107, 19.688], [4.506, 1.382, 16.43], [6.423, 2.914, 21.913], [1.417, 2.936, 19.814], [2.345, 6.09, 17.862], [5.582, 1.062, 19.997], [7.671, 2.912, 23.501], [3.578, 8.165, 23.932], [5.01, 4.668, 22.396], [3.846, 4.662, 18.426], [6.505, 6.341, 19.768], [1.175, 2.909, 21.933], [3.894, 2.916, 22.116], [9.384, 8.487, 18.631], [4.027, 1.409, 18.379], [2.714, 2.917, 18.092], [5.008, 8.169, 22.394], [5.011, 1.168, 22.395], [6.779, 9.804, 15.182], [1.134, 8.167, 23.892], [8.817, 4.662, 23.933], [10.198, 6.446, 18.308], [10.264, 8.166, 22.418], [0.054, 3.128, 18.209], [10.48, 4.678, 20.298], [0.032, 8.192, 20.301], [1.135, 1.167, 23.892], [8.821, 1.162, 23.934], [9.153, 1.268, 16.26], [9.148, 6.415, 22.123], [3.577, 4.667, 23.93], [6.073, 9.475, 17.788], [1.78, 0.115, 14.513], [5.392, 8.205, 13.729], [4.351, 3.538, 11.266], [1.725, 8.218, 15.8], [8.437, 8.427, 16.84], [6.749, 1.694, 15.655], [3.261, 2.59, 14.89], [3.746, 8.154, 17.55], [0.995, 3.03, 13.641], [10.152, 1.096, 13.971], [0.512, 1.39, 11.417], [0.053, 5.592, 13.533], [2.05, 10.089, 11.747], [0.72, 6.276, 15.978], [7.563, 5.563, 17.89], [7.912, 10.229, 11.406], [3.059, 10.168, 18.274], [7.776, 4.702, 20.256], [8.803, 5.69, 11.709], [5.321, 3.081, 18.348]]}, "structure_after_r2SCAN": {"cell_angstrom": [10.5, 10.5, 29.0], "elements": "Si Si Si O O Si O Si O O O O O Si O Si O Si O O O Si O O Si O O O O O Si Si Si O Si Si O Si O O O O Si O Si O O O O O Si Si O O O Si Si O O O Si O O Si O O O O O O O O Hf O O O Hf O O O O O O O O O O O Hf Hf O O O O Hf O Hf Hf Hf Hf Hf O O O O Hf O Hf O Hf Hf O O O O Hf O O Hf O Hf Hf Hf O O Hf Hf O Hf Hf O O O O Hf O O O O O O O O O O La O O O Pm Pm Pm O La O O Pm La O O O O La O", "tags": "10000010011110101010001000001111110011000001101000111111111011110110100012221221221222211111122111212121121212221121112221122111221221211122122111111111111111111111", "positions_angstrom": [[1.378, 4.606, 13.449], [4.351, 6.326, 8.648], [2.448, 8.462, 7.799], [2.838, 4.144, 5.959], [7.627, 9.33, 5.101], [5.653, 1.527, 7.548], [5.436, 0.42, 8.696], [7.677, 0.293, 5.795], [6.146, 0.677, 6.229], [10.225, 9.616, 12.524], [8.161, 7.818, 12.409], [5.95, 7.569, 15.872], [3.598, 1.387, 12.696], [7.079, 5.138, 5.901], [7.646, 1.198, 13.525], [1.261, 4.443, 6.209], [3.919, 6.048, 10.23], [0.442, 7.311, 6.15], [4.115, 9.302, 10.683], [1.574, 8.473, 6.415], [0.241, 3.421, 5.407], [9.214, 2.897, 5.724], [3.992, 9.213, 15.326], [8.537, 1.519, 5.065], [8.112, 7.9, 5.731], [5.745, 7.101, 8.489], [7.882, 7.853, 7.352], [10.353, 6.924, 7.6], [10.138, 3.63, 10.078], [2.198, 4.045, 9.984], [0.055, 7.465, 9.174], [9.929, 2.071, 10.57], [8.997, 8.987, 11.659], [0.414, 6.034, 9.927], [7.291, 6.694, 8.341], [4.309, 4.074, 6.637], [5.98, 1.477, 11.39], [7.463, 1.146, 11.931], [3.362, 9.729, 8.147], [4.557, 2.524, 6.95], [8.149, 4.062, 5.34], [8.451, 0.153, 7.213], [8.473, 1.536, 8.082], [9.702, 8.354, 10.257], [4.169, 10.311, 9.454], [7.405, 5.312, 7.493], [1.411, 8.382, 9.074], [3.285, 7.091, 7.713], [7.002, 2.208, 8.151], [9.685, 7.836, 5.297], [6.787, 8.904, 16.315], [2.503, 9.254, 14.688], [8.062, 6.45, 9.685], [7.196, 4.396, 12.443], [5.656, 5.827, 14.058], [3.3, 4.705, 10.946], [4.415, 1.941, 11.421], [9.322, 1.171, 9.383], [2.848, 8.576, 13.233], [4.376, 4.826, 8.072], [6.33, 4.349, 13.751], [4.371, 4.577, 16.247], [5.352, 3.058, 13.924], [0.802, 4.529, 9.392], [0.984, 4.418, 7.828], [3.563, 1.205, 10.168], [2.533, 5.018, 12.345], [9.368, 2.627, 7.322], [8.663, 2.223, 11.581], [7.318, 6.586, 5.167], [1.026, 5.926, 5.571], [5.529, 4.662, 5.712], [1.555, 10.018, 19.578], [3.833, 6.442, 21.902], [6.32, 1.196, 23.661], [3.833, 9.942, 21.904], [6.46, 3.077, 19.66], [6.363, 6.443, 21.704], [1.116, 6.438, 21.725], [5.128, 4.71, 20.051], [6.319, 4.694, 23.658], [3.521, 1.189, 23.722], [2.58, 1.334, 19.881], [8.76, 8.19, 23.724], [1.075, 4.689, 23.681], [6.32, 8.199, 23.654], [9.09, 2.936, 21.91], [0.188, 10.007, 18.032], [6.477, 9.697, 19.591], [6.049, 5.573, 16.196], [5.237, 8.15, 20.048], [2.41, 4.731, 19.801], [7.708, 7.961, 19.534], [6.362, 9.95, 21.7], [2.372, 6.44, 23.305], [-0.0, 1.287, 19.981], [1.266, 6.469, 19.524], [9.048, 4.587, 18.582], [10.207, 1.187, 22.204], [9.481, 1.279, 18.004], [7.613, 9.941, 23.289], [7.198, 4.167, 15.201], [1.117, 9.941, 21.724], [2.09, 4.854, 14.905], [5.059, 6.323, 18.037], [2.372, 2.938, 23.304], [8.237, 10.37, 18.86], [10.204, 4.687, 22.207], [8.012, 2.69, 18.469], [7.613, 6.44, 23.291], [2.372, 9.94, 23.305], [9.089, 9.938, 21.908], [2.388, 8.128, 19.482], [4.471, 1.412, 16.242], [6.364, 2.939, 21.702], [1.342, 2.958, 19.593], [2.292, 6.147, 17.667], [5.497, 1.091, 19.806], [7.612, 2.937, 23.29], [3.52, 8.19, 23.721], [4.951, 4.692, 22.185], [3.759, 4.687, 18.208], [6.424, 6.373, 19.556], [1.117, 2.934, 21.722], [3.835, 2.941, 21.906], [9.291, 8.52, 18.436], [3.96, 1.417, 18.167], [2.64, 2.928, 17.878], [4.95, 8.194, 22.183], [4.952, 1.192, 22.184], [6.635, 9.841, 15.032], [1.076, 8.191, 23.682], [8.759, 4.687, 23.722], [10.12, 6.488, 18.099], [10.206, 8.19, 22.207], [-0.027, 3.148, 17.999], [10.4, 4.707, 20.087], [-0.038, 8.226, 20.09], [1.076, 1.191, 23.682], [8.762, 1.186, 23.723], [9.005, 1.295, 16.095], [9.09, 6.439, 21.912], [3.519, 4.691, 23.72], [5.934, 9.484, 17.622], [1.787, 0.194, 14.403], [5.311, 8.262, 13.569], [4.406, 3.552, 11.193], [1.671, 8.312, 15.744], [8.307, 8.476, 16.672], [6.678, 1.686, 15.468], [3.286, 2.66, 14.76], [3.671, 8.163, 17.409], [1.065, 3.017, 13.554], [10.118, 1.146, 13.863], [0.644, 1.403, 11.316], [0.088, 5.577, 13.424], [2.127, 10.207, 11.753], [0.653, 6.346, 15.792], [7.49, 5.612, 17.705], [7.892, 10.183, 11.342], [2.989, 10.177, 18.08], [7.697, 4.738, 20.054], [8.816, 5.692, 11.669], [5.239, 3.109, 18.156]]}, "notes_on_the_results": {"known_limit": "Where our DFT code holds a lanthanide's 4f shell in the core, it uses pslibrary's PAW files with an added f projector. That projector was set by agreement with VASP, so a repeat in VASP isn't wholly independent. "}, "run_times": ["melt and quench of 2 cells with the learned potential PET-MAD, 64 runs (164 atoms): 2,078 to 4,706 s each on 4 vCPUs (AMD EPYC, Intel Xeon).", "r²SCAN relaxation in our DFT code, 128 runs (164 atoms): 149 to 1,070 s each on 16 vCPUs (AMD EPYC, Intel Xeon).", "HSE06 single point in our DFT code, 4 runs (164 atoms): 526 to 915 s each on 16 vCPUs (AMD EPYC, Intel Xeon)."]}